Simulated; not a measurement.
{"formula": "Ca3SnO", "space_group": "Pm-3m", "property": "electric field gradients and quadrupole couplings", "method": {"name": "r²SCAN", "program": "dft", "known_error": "In our tests on 74 crystals, 83 quadrupole couplings of various elements lay typically 10% from the measured ones, and within 25% four times in five, though small ones can be far off."}, "notes": ["The gradients are for atoms at rest. Vzz is the tensor's principal value of largest size. A coupling is the size of eQVzz/h, for the isotope's tabulated quadrupole moment Q (Stone, IAEA, INDC(NDS)-0833, 2021).", "Spin–orbit coupling is left out, which can move the gradients at and beside Sn. In our tests it moved some heavy elements' by next to nothing, and Bi's in Bi₂Se₃ by over half.", "The remaining notes are on the crystal's structure and ground state.", "With spin–orbit coupling a gap in r²SCAN is usually too narrow, so it needn't be nearer the real one than the gap without."], "caution": "The crystal's structure or ground state is in some doubt; see the notes after the results.", "values": {"sites": {"Ca": {"Vzz_1e21_V_per_m2": -3.03, "asymmetry": 0.0, "Vzz_axis": "along ⟨100⟩ (towards a neighbouring O)", "isotope": "43Ca", "quadrupole_coupling_size_MHz": 2.99, "highest_NQR_line_MHz": 0.641}, "Sn": {"Vzz_1e21_V_per_m2": 0.0}, "O": {"Vzz_1e21_V_per_m2": 0.0}}}, "structure": {"cell": {"a": 4.817}, "sites": [["Ca", "3c", 0, 0.5, 0.5], ["Sn", "1a", 0, 0, 0], ["O", "1b", 0.5, 0.5, 0.5]], "relaxed_in": "r²SCAN", "starting_structure": "a measured one from the Crystallography Open Database"}, "ground_state": {"method": "r²SCAN", "program": "dft", "energy_above_hull_meV_per_atom": 0, "magnetic_order": "none"}, "notes_on_the_results": {"notes": ["The remaining notes are on the crystal's structure and ground state.", "In r²SCAN, a gap as narrow as this crystal's is often half the real one, or less."]}, "run_times": {"this_property": ["r²SCAN single point with electric field gradients (5 atoms, 500 k-points): 3 s on 4 vCPUs (AMD EPYC)."]}}